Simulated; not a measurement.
{"step": "CH2CH2I* → C2H4* + I*", "face": "Ni(111)", "about": "Part of a network of reactions for the thermal atomic layer deposition of Ni on itself. The slab was cut from the crystal at rev-vdW-DF2's lattice (a = 3.497 Å), and is 6.1 Å thick, with its lowest 50% of atoms held. It's a magnet in rev-vdW-DF2, with up to 0.7 μB on an atom, and the learned potentials that proposed its structures take no spin. In rev-vdW-DF2's tests of this slab with Cl, CO and an adatom, a finer k-mesh than the energies' moved an energy of adsorption by up to 0.01 eV (0.8%), a wider cell (where the site was the same) by 0.007 eV (0.4%), and more held layers by 0.01 eV (0.6%), where the percentages are of those energies' mean size. r²SCAN+rVV10 makes the clean slab a stronger magnet than rev-vdW-DF2 does (0.81 μB an atom against 0.65), and can stand apart on it: counted from CH₄ and H₂, it puts a C atom 0.48 eV higher, against at most 0.13 on the pure metals without spin.", "method": "Plane-wave PAW DFT in our DFT code. rev-vdW-DF2 made the structures and vibrations, from starts that learned potentials proposed, and r²SCAN+rVV10, optB88-vdW and RPBE are single points on those structures. optB88-vdW is close kin to rev-vdW-DF2, so their agreement shows little, and RPBE has no dispersion, so it binds large fragments too weakly. A star marks what is adsorbed. Each fragment is alone in its cell on a clean face, where a film that grows is crowded and rough. Energies are electronic, with no zero-point energy unless they say so. The slab is Ni64, with its lowest 32 atoms held, in a cell of 0.85 nm² by 25 Å, with a dipole correction. Its k-mesh is 2×2 shifted for structures and 3×3 shifted for energies, which are extrapolated from a Gaussian smearing of 0.2 eV. Each energy had a search for lower electronic states. rev-vdW-DF2's also tested for a magnet, and the other methods have spin only where it found one. Wavenumbers are with the slab held still, so by the reduced mass the stretch of a bond to one of its atoms is too low, by up to about half where that atom is much the lighter. Reactants and products are each at their lowest found, and apart, from runs that aren't among those timed here. Atoms count as bonded within 1.22 times the sum of their covalent radii plus 0.1 Å, and hollows of different stacking aren't told apart.", "search": "The learned potential PET-MAD began 18 scans and 40 guesses with the bonds half made, and refined the lowest, which it also tried at 24 other places. Another learned potential climbed from 32 copies of the lowest tops. DFT tried 3 of the lowest paths, and a lower one may exist. Moves between sites and conformers are taken to be faster than the step. One calculator jumped between all these structures, which is the likely cause of any warning on its trajectory's energy.", "known_errors": ["Against 15 barriers of small molecules on Ru, Rh, Ir and NiAl, derived from measurements (three are those of functionals that match molecular beams, one of them RPBE), the mean absolute error was 0.41 eV (46% of the mean size) in rev-vdW-DF2, 0.50 (55%) in r²SCAN+rVV10, 0.35 (39%) in optB88-vdW and 0.16 (18%) in RPBE. On average rev-vdW-DF2 put the 7 from the gas 0.56 eV (77%) too low, the 5 splittings on the surface 0.29 eV (31%) too low and the 3 recombinations 0.28 eV (22%) too high. In rev-vdW-DF2, 29 differences between them of over 0.2 eV (0.87 on average) were 58% off, and 86% had the right sign. So rev-vdW-DF2 missed our pass mark (0.2 eV and 25%, with differences under 50% off and 85% right in sign). RPBE met it. Trends between faces are barely tested. No measured case had a halogen, a precursor or a large ligand, or was on Mo or a silicide.", "A random 162 steps were searched again on PET-MAD alone, about three times as hard and from another seed. In rev-vdW-DF2 its top was over 0.1 eV lower (about 14% of a typical barrier) in 24, and that much higher in 11. Only 10 of the lower ones were converged saddles that lead to the products, and those were at most 0.5 eV lower.", "As a test of the program alone, VASP made r²SCAN+rVV10 single points on the same structures for 1099 steps of smaller fragments without spin. Its barriers differed from our DFT code's by a mean 0.004 eV (0.6% of their mean size), and by at most 0.03."], "outcome": "The top is a saddle that was converged on DFT's forces, with a negative curvature along its mode. DFT relaxations from its two sides gave the structures before and after it. Those could stop at 0.05 eV/Å, so either may be a shelf and no true minimum. The saddle's mode hardly changes the reacting C–I distance, so it's mainly another motion, such as a turn, a slide or an approach to the slab.", "top_above_the_reactants_eV": {"rev-vdW-DF2": 0.09, "r²SCAN+rVV10": 0.1, "optB88-vdW": 0.1, "RPBE": 0.24, "range": "0.15 eV, 113% of their mean size (0.01 eV without RPBE)"}, "reaction_energy_eV": {"rev-vdW-DF2": -2.23, "r²SCAN+rVV10": -2.45, "optB88-vdW": -2.16, "RPBE": -1.78, "range": "0.67 eV, 31% of their mean size (0.29 eV without RPBE)", "signs": "agree"}, "rates": {"about": "By transition-state theory, at kT/h over the highest in free energy of the top and the two sides, with no tunnelling, diffusion or count of equivalent paths. Where two fragments meet, a constant is per site, and is to be multiplied by both coverages. The adsorbate's atoms vibrate harmonically on a rigid slab, with imaginary modes and those under 50 cm⁻¹ raised to that, which understates the entropy of what is loosely bound.", "°C": [200, 300, 400], "forward": {"rev-vdW-DF2_zero_point_change_to_the_top_eV": -0.03, "rev-vdW-DF2_prefactor_over_the_top_at_300_°C_per_s": "1.6e+12", "log10_rate_constant_per_s": {"rev-vdW-DF2": [11.5, 11.6, 11.7], "r²SCAN+rVV10": [11.5, 11.6, 11.7], "optB88-vdW": [11.4, 11.6, 11.7], "RPBE": [10.0, 10.4, 10.7], "range": [1.5, 1.2, 1.0], "range_without_RPBE": [0.1, 0.0, 0.0]}}, "backward": {"rev-vdW-DF2_zero_point_change_to_the_top_eV": -0.01, "rev-vdW-DF2_prefactor_over_the_top_at_300_°C_per_s": "1.9e+12", "log10_rate_constant_per_s": {"rev-vdW-DF2": [-12.3, -8.0, -5.0], "r²SCAN+rVV10": [-14.7, -10.0, -6.7], "optB88-vdW": [-11.7, -7.5, -4.6], "RPBE": [-9.0, -5.3, -2.7], "range": [5.7, 4.7, 4.0], "range_without_RPBE": [3.0, 2.5, 2.1]}}}, "in_rev-vdW-DF2": {"apart": {"CH2CH2I*": "C to 3 Ni", "C2H4*": "C to 1 Ni; C to 3 Ni", "I*": "I to 3 Ni"}, "along_the_path": {"before": {"eV_against_the_top_on_the_structures_mesh": -0.04, "parting_C4–I7_Å": 2.23, "bonded": "C to 2 Ni"}, "top": {"eV_against_the_top_on_the_structures_mesh": 0.0, "parting_C4–I7_Å": 2.21, "bonded": "C to 3 Ni"}, "after": {"eV_against_the_top_on_the_structures_mesh": -2.18, "parting_C4–I7_Å": 3.99, "bonded": "C to 2 Ni (×2); I to 3 Ni"}}, "at_the_top": {"bonds_to_the_slab_Å": {"C1–Ni(s)": [2.08, 2.11, 2.31]}, "own_bonds_Å": {"C1–H2": 1.12, "C1–H3": 1.14, "C1–C4": 1.51, "C4–H5": 1.1, "C4–H6": 1.12, "C4–I7": 2.21}, "bader_charge_e": -0.29, "bader_charges_e": {"C1": -0.3, "H2": 0.05, "H3": 0.03, "C4": -0.15, "H5": 0.07, "H6": 0.03, "I7": -0.01}, "work_function_eV": {"clean": 5.33, "with_it": 5.07}, "d_band_centre_of_the_bonded_atoms_when_clean_eV": -1.46, "moment_of_the_cell_μB": {"clean": 41.45, "with_it": 40.87}, "largest_move_of_a_slab_atom_Å": 0.08, "wavenumbers_cm-1": "16i 24 60 110 185 251 348 394 525 736 966 1009 1086 1148 1180 1304 1394 2572 2609 2808 3025", "structure_Å": "C1 0.00 0.00 1.68; H2 0.76 0.69 2.10; H3 -0.98 0.54 1.88; C4 0.03 -1.32 2.42; H5 0.97 -1.48 2.97; H6 -0.18 -2.26 1.84; I7 -1.61 -1.47 3.89; Ni(s) 0.02 -1.65 0.06; Ni(s) -1.24 0.51 0.05; Ni(s) 1.24 0.50 0.08"}}, "run_times": ["a search for a fragment's poses with the learned potential PET-MAD (71 atoms): 625 s on 16 vCPUs (Intel Xeon).", "a search for a step's saddles with the learned potential PET-MAD (71 atoms): 2,090 s on 16 vCPUs (Intel Xeon).", "rev-vdW-DF2 search for a saddle and its ends in our DFT code, with the learned potential PET-MAD choosing the steps, 2 runs (71 atoms): 251 to 2,212 s each on 16 vCPUs (AMD EPYC).", "rev-vdW-DF2 relaxation of a slab in our DFT code (64 atoms): 78 s on 16 vCPUs (AMD EPYC).", "rev-vdW-DF2 single point on a slab in our DFT code, with a search for lower electronic states, 3 runs (64 to 71 atoms): 123 to 238 s each on 16 vCPUs (AMD EPYC, Intel Xeon).", "r²SCAN+rVV10 single point on a slab in our DFT code, with a search for lower electronic states, 2 runs (64 to 71 atoms): 627 to 859 s each on 16 vCPUs (AMD EPYC).", "optB88-vdW single point on a slab in our DFT code, with a search for lower electronic states, 2 runs (64 to 71 atoms): 177 to 463 s each on 16 vCPUs (AMD EPYC, Intel Xeon).", "RPBE single point on a slab in our DFT code, with a search for lower electronic states, 2 runs (64 to 71 atoms): 187 to 442 s each on 16 vCPUs (Intel Xeon).", "searches for saddles and their ends with a learned potential, and not DFT (71 atoms): 22 s on one shared H100.", "rev-vdW-DF2 force constants of an adsorbate by finite differences in our DFT code, 2 runs (71 atoms): 547 to 1,028 s each on 16 vCPUs (AMD EPYC, Intel Xeon)."]}